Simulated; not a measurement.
{"formula": "HfPd4In3", "space_group": "I4/mmm", "property": "plasma frequency and Fermi velocity", "method": {"name": "r²SCAN", "program": "The DFT code and BoltzTraP2 26.3.1", "known_error": "In our tests on 28 metals, its plasma frequencies missed the measured ones by 13% in the median and were mostly too high, most of all in the magnets Fe and FeSn, at 1.7 and 2.6 times the measured."}, "notes": ["BoltzTraP2 interpolated the bands from 153 irreducible k-points. The sums over the Fermi surface are at 300 K, without spin–orbit coupling. The plasma frequency is Drude's, unscreened. All electrons are taken to have one mean free path λ, which isn't calculated. Correlations that make electrons heavier are left out."], "values": {"plasma_frequency_eV": 4.87, "rms_fermi_velocity_1e5_m_per_s": 8.24, "resistivity_times_mean_free_path_1e-16_ohm_m2": 17.5, "lowest_plasma_frequency_eV": 2.54, "highest_plasma_frequency_eV": 5.69, "resistivity_times_mean_free_path_along_best_axis_1e-16_ohm_m2": 13.1, "resistivity_times_mean_free_path_along_worst_axis_1e-16_ohm_m2": 53.1}, "structure": {"cell": {"a": 4.652, "c": 12.958}, "sites": [["Hf", "2a", 0, 0, 0], ["Pd", "8g", 0, 0.5, 0.1223], ["In", "2b", 0, 0, 0.5], ["In", "4e", 0, 0, 0.2502]], "relaxed_in": "r²SCAN", "starting_structure": "a calculated one from the Alexandria database"}, "ground_state": {"method": "r²SCAN", "program": "dft", "energy_above_hull_meV_per_atom": 17, "magnetic_order": "none"}, "notes_on_the_results": {"notes": ["The plasma frequency is 5.69 eV in the ab plane and 2.54 along c, with a root mean square of 4.87. On their own k-mesh, these sums have 0.23 states per eV and atom at the Fermi level.", "The resistivity times λ is 13.1 × 10⁻¹⁶ Ω m² in the ab plane and 53.1 along c, with a harmonic mean of 17.5."]}, "run_times": {"this_property": ["r²SCAN single point with band energies, 2 runs (8 atoms, 288 k-points): 14 s (bands at 60 k-points) and 21 s (bands at 153 k-points) on 4 vCPUs (AMD EPYC).", "r²SCAN single point with band energies (8 atoms, 288 k-points, bands at 320 k-points): 16 s on 16 vCPUs (AMD EPYC).", "BoltzTraP2, band interpolation and Boltzmann transport, 2 runs (8 atoms, 4 bands): 5 s (60 irreducible k-points) and 6 s (153 irreducible k-points) on 4 vCPUs (AMD EPYC).", "Together these used 7.3 vCPU-minutes."]}}